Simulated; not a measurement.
{"property": "migration barrier of a dopant or an impurity", "host": "Sc2O3", "host_structure": "bixbyite", "guest": "Ge", "defect": "interstitial Ge", "charge": 0, "unpaired_electrons": 0, "choice_of_charge": "A rough first look in r²SCAN tried the charges +4, +2 and 0. This one was taken as the lowest of those over part of the gap. It needn't be the stable one at a given Fermi level.", "definition": "The highest point of the lowest path that was found on which the guest can travel without end in at least one direction, counted from the defect's lowest form (a form is a relaxed local minimum), at a fixed charge and spin. As for diffusion in equilibrium, the path needn't pass through that form, though a guest that starts there has to get out of it first. The guest may take a host atom's site while that atom stays beside it (within 3.3 Å for the lowest form, unless the path has a lower one, and about 4.7 Å on the way, or 0.3 Å more in the larger cell). It leaves out the energy to form the defect, and any trapping at others.", "method": "Plane-wave PAW DFT in our DFT code, on the host's r²SCAN lattice, with the supercell fixed and all atoms free. Forms were relaxed from many starts and joined by climbing-image elastic bands, in r²SCAN at 420 eV, in 80 sites with one mean-value k-point. The search then went on from its low forms and hops in 320 sites with the Γ point. In all it took 83 relaxations and 39 bands in r²SCAN. r²SCAN's barrier is from single points on the deciding structures, at 520 eV with one mean-value k-point. HSE06's adds to each of those the change from r²SCAN to HSE06 in the 80-site cell, where both relaxed the forms and the bands. HSE06 had no search of its own. The barrier has no spin polarisation. Single points at 420 eV, with the searches' k-points, then tested the lowest form and the highest saddle against r²SCAN's triplet and, if that lay under 2.5 eV above, against a start with opposite spins. Warnings about magnetism can come from those. There is no zero-point, thermal, spin–orbit or added dispersion term.", "known_errors": "Against measured barriers of interstitials, r²SCAN missed 13 in covalent semiconductors, mostly silicon, by 0.11 eV on average (at worst 0.75 too low); 5 of H, Li and He in TiO₂, SnO₂ and In₂O₃ by 0.42 eV on average (at worst 1.15 too low); and 10 loosely measured ones, most in nitrides, by 0.43 eV on average (at worst 1.15 too low). HSE06 did about as well. None was of a halogen or in HfO₂, ZrO₂ or Al₂O₃, and a measured barrier can include trapping or be along a harder direction. The search can miss a lower form or path. A second one, with other random starts and twice the effort, moved 3 of 97 barriers by over 0.1 eV. VASP, on the same structures, came within 0.02 eV of 18 r²SCAN barriers of closed-shell defects in hosts with a gap, on average, and 0.11 at worst.", "migration_barrier_eV": {"r2SCAN": 1.35, "HSE06": 1.37}, "r2SCAN_barrier_is_for_travel": "in all three dimensions", "directions": {"about": "These are r²SCAN's as relaxed, and those by extent count from form A. Directions and planes are in the conventional cell, and stand for their equivalents, which together may span more dimensions than one path does. All but the lowest had a lighter search, and so are upper bounds.", "r2SCAN_barriers_by_extent_of_travel_eV": {"in all three dimensions": 1.35}}, "path": {"about": "Structures and energies here are r²SCAN's as relaxed, before the final single points, and energies count from form A. A letter stands for all of a form's copies by symmetry, and a hop may be taken either way. Up to five of the lowest forms are listed, with those on the path. Other atoms than those named may lie well off their sites.", "forms": {"A": {"r2SCAN_energy_eV": 0.0, "is": "Ge between the sites, with a displaced Sc atom 2.5 Å from it. Nearest to the guest are 3 O at 2.14 to 2.16 Å and 1 Sc at 2.54 Å."}, "B": {"r2SCAN_energy_eV": 0.62, "is": "Ge between the sites. Nearest to the guest are 2 O at 1.84 to 1.87 Å."}, "C": {"r2SCAN_energy_eV": 0.75, "is": "Ge between the sites. Nearest to the guest are 2 O at 1.91 to 2.05 Å, 1 O at 2.28 Å and 1 Sc at 2.38 Å."}}, "hops": [{"hop": 1, "between": ["B", "A"], "largest_moves": "Ge by 1.6 Å and Sc by 1.2 Å", "r2SCAN_energies_along_it_eV": [0.62, 0.84, 0.95, 0.65, 0.18, 0.0]}, {"hop": 2, "between": ["B", "B"], "largest_moves": "Ge by 1.1 Å, O by 0.9 Å and O by 0.9 Å", "r2SCAN_energies_along_it_eV": [0.62, 0.68, 0.94, 1.35, 0.93, 0.68, 0.62], "is_the_highest": true}], "a_sequence_of_hops_that_repeats": [1, 2, 1], "at_the_highest_saddle": "Nearest to the guest are 2 O at 1.82 Å."}, "r2SCAN_as_relaxed_by_sites_in_the_supercell_eV": {"80": 1.49, "320": 1.35, "80, for the larger cell's form and saddle": 1.49}, "structures": {"about": "The cells are the host's r²SCAN ones. The atoms are those within 4.5 Å of the guest, in Å from it, as r²SCAN relaxed them. The saddle needn't lie beside the lowest form.", "space_group": "Ia-3 (206)", "conventional_cell_ang": [[9.835, 0.0, 0.0], [0.0, 9.835, 0.0], [0.0, 0.0, 9.835]], "supercell_ang": [[-9.835, 9.835, 9.835], [9.835, -9.835, 9.835], [9.835, 9.835, -9.835]], "lowest_form": ["Ge 0.00 0.00 0.00", "O 0.90 -1.81 -0.71", "O 0.71 0.90 1.81", "O -1.82 0.71 -0.91", "Sc -1.47 -1.47 1.46", "Sc -0.61 2.14 -1.78", "Sc 1.78 -0.60 -2.15", "Sc 2.14 1.78 0.60", "O 0.33 -2.06 2.19", "O -2.19 0.33 2.06", "O -2.07 -2.19 -0.33", "O 2.98 0.24 -0.64", "O 0.64 2.98 -0.24", "O 0.24 0.64 -2.98", "Sc 1.80 -0.65 2.81", "Sc -0.65 -2.81 -1.80", "Sc -2.81 1.80 0.65", "Sc 1.47 -3.17 0.70", "Sc -0.70 1.47 3.17", "Sc -3.18 -0.70 -1.47", "O 0.60 -2.05 -3.34", "O 3.34 0.61 2.05", "O 2.97 -2.06 1.63", "O -1.63 2.97 2.06", "O -2.05 3.34 -0.61", "O -2.07 -1.63 -2.97", "Sc 4.27 -0.68 0.68", "Sc -0.68 4.27 0.68", "Sc -0.68 -0.68 -4.27", "O 0.25 -4.34 -0.70", "O 0.70 0.25 4.34", "O -4.35 0.70 -0.25"], "highest_saddle": ["Ge 0.00 0.00 0.00", "O 1.09 1.00 -1.06", "O 1.09 -1.00 1.06", "Sc -0.61 2.52 0.12", "Sc -0.61 -2.53 -0.12", "Sc -0.60 -0.25 2.56", "Sc -0.60 0.25 -2.56", "Sc 2.71 0.00 0.00", "O -1.88 1.53 -1.25", "O -1.88 -1.53 1.25", "Sc -2.73 0.00 0.00", "O -1.80 -1.21 -1.70", "O -1.80 1.21 1.70", "O 3.10 1.55 1.31", "O 3.10 -1.55 -1.31", "O 0.85 3.40 1.31", "O 0.85 -3.40 -1.32", "O 0.42 1.19 3.56", "O 0.42 -1.19 -3.56", "Sc 1.97 -2.49 2.14", "Sc 1.97 2.49 -2.14", "O 0.41 3.71 -1.37", "O 0.41 -3.71 1.37", "O 0.85 1.52 -3.65", "O 0.85 -1.52 3.65", "O 3.65 1.20 -1.40", "O 3.65 -1.20 1.40", "Sc 1.94 2.45 2.81", "Sc 1.94 -2.45 -2.81", "O -1.86 3.90 1.01", "O -1.86 -3.90 -1.01", "O -4.26 1.07 0.92", "O -4.26 -1.07 -0.92"]}, "warnings_in_any_run_including_those_set_aside": {"cutoff_below_recommended": "The cutoff of 420 eV is below the recommended 500 eV.", "neb_end_point": "The first end point is at least 0.801 eV higher than another geometry on the same side of the energy maximum, so the barrier from this end point is underestimated.", "neb_electronic_states": "The barrier may be based on energies from two different electronic states.", "lost_moment": "An atom or the cell lost its initial magnetic moment."}, "run_times": ["a first look at one charge, with several r²SCAN relaxations side by side, in our DFT code (81 atoms): 217 s on 16 vCPUs (AMD EPYC).", "a stretch of the search, which is many r²SCAN relaxations and elastic bands, in our DFT code, 2 runs (81 to 321 atoms): 2,887 to 4,739 s each on 16 vCPUs (AMD EPYC).", "r²SCAN single point, in our DFT code, 2 runs (81 atoms): 16 to 48 s each on 16 vCPUs (AMD EPYC).", "r²SCAN single point, at the higher cutoff and on the finer mesh, in our DFT code, 2 runs (321 atoms): 156 to 183 s each on 16 vCPUs (AMD EPYC).", "relaxations in r²SCAN and then in HSE06, in our DFT code (81 atoms): 70 s on 16 vCPUs (AMD EPYC).", "elastic bands in r²SCAN and then in HSE06, with their ends' relaxations, in our DFT code (81 atoms): 715 s on 16 vCPUs (Intel Xeon).", "HSE06 single point, in our DFT code (81 atoms): 56 s on 16 vCPUs (AMD EPYC).", "r²SCAN single points that test a closed shell against spin-polarised states, in our DFT code (321 atoms): 765 s on 16 vCPUs (AMD EPYC).", "r²SCAN and HSE06 single points that test a closed shell against spin-polarised states, in our DFT code, 2 runs (81 atoms): 309 to 347 s each on 16 vCPUs (AMD EPYC)."]}